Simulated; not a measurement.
{"formula": "Rb2GaTiCl6", "space_group": "C2/m", "property": "magnetic ground state among collinear orders", "method": {"name": "r²SCAN+U+rVV10 (U = 1.4 eV on Ti)", "program": "dft", "known_error": "On oxides and halides with a U in our tests, it told rightly whether a magnet has a net moment or is an antiferromagnet in 158 of 184, missed measured ordered moments by 0.3 μB on average, and gave an order to 10 of 11 that really have none. Its competing phases and elements may have used any of our builds. Put on one zero, their energies agreed within 0.13 meV per atom in nine of ten, but about one magnetic run in fifty ended in another state."}, "notes": ["The moments are spins alone, and a site's is that within a sphere whose radius is about 0.4 of its atom's shortest bond.", "The crystal's structure is within 0.1 Å of space group I4/m.", "In our tests on five chlorides and bromides, the gap in r²SCAN with a U was up to 1.5 eV too narrow.", "A U can give moments to a compound with one d electron that really has none, as it does the metal SrVO₃, and VO₂, whose ions really pair.", "With a U, an order of the d orbitals can distort a crystal far more than it really does."], "caution": "Some of these results are doubtful; see the notes after them.", "values": {"magnetic_order": "antiferromagnetic", "kind_of_order_is_decided_in_this_method": false, "net_moment_μB_per_formula_unit": 0.0, "site_moments_μB": {"Ti": [0.84, -0.84]}, "list_of_orders": [{"order": "the ground state's order (spins opposed in all of the Ti–Ti pairs at 7.21 Å, none at 7.28 Å and half at 7.41 Å)", "energy_meV_per_magnetic_atom": -0.5}, {"order": "spins opposed in none of the Ti–Ti pairs at 7.21 Å, all at 7.28 Å and half at 7.41 Å", "energy_meV_per_magnetic_atom": -0.4}, {"order": "spins opposed in all of the Ti–Ti pairs at 7.21 Å, all at 7.28 Å and half at 7.41 Å", "energy_meV_per_magnetic_atom": -0.4}, {"order": "spins opposed in none of the Ti–Ti pairs at 7.21 Å, none at 7.28 Å and all at 7.41 Å", "energy_meV_per_magnetic_atom": -0.1}, {"order": "parallel spins", "energy_meV_per_magnetic_atom": 0}]}, "structure": {"cell": {"a": 10.235, "b": 10.711, "c": 7.213, "beta": 134.69}, "sites": [["Rb", "4g", 0, 0.2506, 0], ["Ga", "2c", 0, 0, 0.5], ["Ti", "2d", 0, 0.5, 0.5], ["Cl", "4h", 0, 0.2693, 0.5], ["Cl", "4i", 0.2132, 0, 0.3842], ["Cl", "4i", 0.3262, 0, 0.0395]], "relaxed_in": "r²SCAN+U+rVV10 (U = 1.4 eV on Ti)", "starting_structure": "a calculated one from the Alexandria database"}, "ground_state": {"method": "r²SCAN+U+rVV10", "program": "dft", "energy_above_hull_meV_per_atom": 68}, "notes_on_the_results": {"notes": ["By their coarse meshes of k-points, the list's energies can be several meV off.", "The crystal's relaxation began in space group R-3 with 10 atoms in the primitive cell, and didn't keep that symmetry.", "The magnetic order is undecided, since the lowest states are too close to rank with confidence. One of them has a net moment of 1.0 μB per formula unit, and the values are for another. Spins are opposed in all of the Ti–Ti pairs at 7.21 Å and in none at 7.28 Å. The spins form alternating (−1 1 1) layers, 6.0 Å apart. With its spins parallel, the net moment is 1.00 μB per formula unit, which counts the spin outside the spheres too. The spins lie 7.2 Å or more apart and hardly couple, so they would be paramagnetic at all but the lowest temperatures.", "This is the lowest state found from seven collinear starts. The list's distances and energies, per Ti, are from rougher runs with fewer k-points, on the structure relaxed from parallel spins. With the two compared states relaxed and with the full k-points, this state lies 0.4 meV per Ti below parallel spins. The gap depends on the order: in r²SCAN+U+rVV10 and on the same k-points, another state, with a net moment of 1.0 μB per formula unit, has a gap that is 0.13 eV narrower. The list leaves out the state without moments, which lies at +933.", "The electrons with a U may settle in several states, and this is the lowest that a search found in this cell. The orbitals with a U have less symmetry than the starting structure, and the atoms were free to follow."]}}